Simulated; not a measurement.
{"material": "A free film of antipolar orthorhombic (Pbca) Hf0.5Zr0.5O2 with (100) faces, 6 layers of cations thick, in a 2×1 cell, at its crystal's own lattice, bare", "series": ["A free film of antipolar orthorhombic (Pbca) Hf0.5Zr0.5O2 with (100) faces, 6 layers of cations thick, at its crystal's own lattice, bare. What changes is the cell, in which a larger one allows more reconstructions.", "A free film of a compound in the phase antipolar orthorhombic (Pbca) with (100) faces, 6 layers of cations thick, in a 2×1 cell, at its crystal's own lattice, bare. What changes is the compound."], "method": "Plane-wave PAW DFT in VASP 6.6.1, with static nuclei and a 600 eV cutoff, on a neutral periodic film of Zr12Hf12O48 with 14 Å of vacuum and a dipole correction. It was cut from the crystal's r²SCAN+rVV10 structure (indexed on a cell of 10.023, 5.238 and 5.063 Å at 90.0°, 90.0° and 90.0°), with a face of 10.127 × 5.238 Å at 90.0°. Hf and Zr fill alternate planes, which cross the film. Energies are on a 1×2 k-mesh that is shifted off Γ. Levels are on a 1×2 one with Γ, which can miss a band's edge, and so are HSE06's energies, as differences from r²SCAN+rVV10's. One-shot HSE06 is HSE06's energy and levels on r²SCAN+rVV10's orbitals, without self-consistency. There is no vibrational energy, substrate or electrode. The learned potential PET-MAD, with an electrostatic term of ours, relaxed 287 arrangements of a face on 1 cut between the layers of cations, with the inside held, and then 38 whole films. It also relaxed 12 starts made from the forms that like films take at another thickness or strain, in a smaller cell or in a like compound, or from its own with Hf and Zr exchanged. With steps from PET-MAD, r²SCAN+rVV10 relaxed 3 structures, and this is the lowest that keeps the phase. The others ended +0.07 and +0.11 eV from it. No larger cell was searched, and no other phase unless this film or a like one fell into it. Every atom was free, with no symmetry. The other functionals' values are single points on that structure and on its crystal's. By our own marks, a film keeps its phase if at most a twentieth of its middle layers' bonds break, as few are new, and as vectors they lie within 0.35 Å of the crystal's on average. A bond that moves by over 1.2 Å counts as broken.", "known_errors": ["r²SCAN+rVV10's bare surface energies, as means over Wulff shapes, against 17 measured on oxides, nearly all by calorimetry on powders: 28% off on average (our mark is 25%), and 7 are too large in size; the changes between them are 79% off (mark 50%), and 37 of 49 go the right way. This missed our marks. The measurements disagree too: monoclinic ZrO2 has 3.45 J/m² by its heat of solution (Radha et al., 2009), and 1.93 by that of adsorbing water (Drazin and Castro, 2015).", "r²SCAN+rVV10's shifts of the outer atoms, against 18 from diffraction on TiO2, Al2O3, MgO and ZnO: 64% off on average (our mark is 40%), and 12 are too large in size; 16 of 18 have the right sign. This missed our marks.", "The crystals' ionisation energies in HSE06, one-shot or self-consistent, against 9 from photoemission on oxides and GaN: 7% off on average (our mark is 10%), and 3 are too large in size; the changes between them are 71% off (mark 50%), and 24 of 27 go the right way. This missed our marks.", "A search with twice the effort, from another seed, found a lower form, by over 0.02 J/m², in 0 of 40 bare films that keep their phase. The largest gain was 0.00 J/m², or 0% of their mean surface energy.", "The records give the forms so found, but a film with no such start may have missed as much.", "In PBEsol, Quantum ESPRESSO's energies for each area differ from VASP's by 1.1% on average, in 82 of our bare films.", "On average over the 306 of our bare Hf0.5Zr0.5O2 films that had both, one-shot HSE06 differs from self-consistent HSE06 by 0.2% in the energy for each area, +0.05 eV (+0.6%) in the ionisation energy and +0.13 eV (+2.4%) in the gap."], "doubts": ["Some of these results are doubtful; see the notes after them."], "thickness_at_the_crystal's_density_nm": 1.5, "r²SCAN+rVV10_phase": "Of the 80 bonds that its middle has as cut, it has broken 0, and it has made 0 new. As vectors they lie 0.15 Å from the crystal's. The coordination there is 6.8. So it keeps its phase.", "energies": {"about": "The film's energy over that of its crystal, for the area of its two faces, so it's their mean.", "surface_energy_J_per_m2": {"r²SCAN+rVV10": 2.097, "r²SCAN": 1.817, "PBEsol": 1.693, "LDA": 1.965, "one-shot HSE06": 1.654, "HSE06": 1.649, "spread_as_percent_of_the_main_value": 21}, "the_compound's_usual_phase": "monoclinic (P2₁/c)", "the_film's_energy_over_that_phase's_crystal_meV_per_cation": {"r²SCAN+rVV10": 600.3, "r²SCAN": 542.4, "PBEsol": 508.0, "LDA": 569.1, "one-shot HSE06": 511.0, "HSE06": 510.4}, "its_own_crystal's_part_of_that_meV_per_cation": {"r²SCAN+rVV10": 21.6, "r²SCAN": 40.9, "PBEsol": 40.9, "LDA": 26.8, "one-shot HSE06": 54.8, "HSE06": 55.4}}, "r²SCAN+rVV10_stress": {"about": "The film's stress beyond its crystal's, as the mean of its two faces. It's positive where a face would shrink, and x is along the cell's first axis.", "surface_stress_N_per_m": {"xx": -1.36, "yy": 0.36, "xy": 0.0}}, "levels_eV": {"the_top's_vacuum_over_the_bottom's": {"r²SCAN+rVV10": 0.0, "r²SCAN": 0.0, "PBEsol": 0.0, "LDA": 0.0, "HSE06": 0.0}, "about_the_edges": "Against the vacuum beside each face. The film's own edges are its last filled and first empty levels, wherever in the film they lie. The crystal's edges are those of the bulk, placed by the mean potential at the middle layers' cations, so they leave out surface states and confinement.", "the_film's_own_edges": {"r²SCAN+rVV10": {"top": {"ionisation_energy": 8.07, "electron_affinity": 3.91}, "bottom": {"ionisation_energy": 8.07, "electron_affinity": 3.91}, "gap": 4.15}, "one-shot HSE06": {"top": {"ionisation_energy": 8.84, "electron_affinity": 3.45}, "bottom": {"ionisation_energy": 8.84, "electron_affinity": 3.44}, "gap": 5.39}, "HSE06": {"top": {"ionisation_energy": 8.83, "electron_affinity": 3.57}, "bottom": {"ionisation_energy": 8.83, "electron_affinity": 3.57}, "gap": 5.26}}, "the_crystal's_edges": {"r²SCAN+rVV10": {"top": {"ionisation_energy": 8.51, "electron_affinity": 4.03}, "bottom": {"ionisation_energy": 8.51, "electron_affinity": 4.03}, "gap": 4.48}, "one-shot HSE06": {"top": {"ionisation_energy": 9.27, "electron_affinity": 3.56}, "bottom": {"ionisation_energy": 9.27, "electron_affinity": 3.56}, "gap": 5.71}, "HSE06": {"top": {"ionisation_energy": 9.31, "electron_affinity": 3.69}, "bottom": {"ionisation_energy": 9.31, "electron_affinity": 3.69}, "gap": 5.62}}}, "r²SCAN+rVV10_structure": {"about": "Coordinations are Hoppe's effective ones, with their weighted bond lengths. An anion's charge is Bader's, with its hydrogens'. A face's anions are those down to 1.2 Å under its outer layer of cations.", "space_group_within_0.05_A": "P2_1", "its_cut_leaves_two_like_faces": true, "the_crystal": {"coordination": 6.9, "bond_A": 2.141, "bader_charge_e": 2.67, "anions": ["16 O on 3 cations at 2.11 Å, -1.33 e", "16 O on 4 cations at 2.18 Å, -1.34 e"]}, "layers_of_cations_from_the_top": {"coordination": [5.1, 6.5, 6.8, 6.8, 6.5, 5.1], "bond_A": [2.061, 2.132, 2.139, 2.139, 2.132, 2.061], "bader_charge_e": [2.58, 2.66, 2.66, 2.66, 2.66, 2.58]}, "spacings_between_them_A": [2.435, 2.683, 2.329, 2.683, 2.435], "their_changes_from_the_crystal's_percent": [5.3, -0.6, 0.7, -0.6, 5.3], "each_face's_anions_and_any_foreign_ones_inside": {"top": ["4 O on 2 cations at 1.97 Å, -1.22 e", "1 O on 3 cations at 2.12 Å, -1.35 e", "2 O on 4 cations at 2.22 Å, -1.37 e"], "bottom": ["4 O on 2 cations at 1.97 Å, -1.22 e", "1 O on 3 cations at 2.12 Å, -1.35 e", "2 O on 4 cations at 2.22 Å, -1.37 e"]}, "cell_A": [[10.127, 0.0, 0.0], [0.0, 5.238, 0.0], [0.0, 0.0, 29.0]], "fractional_positions": {"O": "0.5325 0.6354 0.7587; 0.2503 0.6485 0.7580; 0.7531 0.2215 0.7521; 0.0327 0.2065 0.7475; 0.5154 0.1146 0.6943; 0.0026 0.7444 0.6860; 0.7448 0.7410 0.6853; 0.2551 0.7706 0.6734; 0.2485 0.2651 0.6725; 0.4936 0.6202 0.6699; 0.9974 0.2656 0.6618; 0.7481 0.2364 0.6606; 0.9404 0.8847 0.6025; 0.4354 0.8833 0.6004; 0.6945 0.6352 0.5991; 0.1734 0.6656 0.5954; 0.2059 0.1811 0.5806; 0.6810 0.1200 0.5735; 0.4480 0.3777 0.5725; 0.9346 0.3788 0.5718; 0.2496 0.7414 0.5083; 0.0000 0.7608 0.5076; 0.7513 0.7339 0.5068; 0.5037 0.7570 0.5067; 0.2458 0.2570 0.4933; 0.9982 0.2338 0.4932; 0.7495 0.2608 0.4924; 0.4999 0.2414 0.4917; 0.8148 0.8787 0.4282; 0.3014 0.8776 0.4275; 0.0685 0.6199 0.4265; 0.5435 0.6811 0.4194; 0.5761 0.1656 0.4046; 0.0550 0.1352 0.4009; 0.3141 0.3832 0.3996; 0.8091 0.3846 0.3975; 0.0014 0.7361 0.3394; 0.7522 0.7654 0.3382; 0.2559 0.1200 0.3301; 0.5011 0.7650 0.3275; 0.4944 0.2705 0.3266; 0.0047 0.2408 0.3146; 0.7469 0.2441 0.3139; 0.2341 0.6143 0.3057; 0.7168 0.7062 0.2525; 0.9964 0.7212 0.2479; 0.4991 0.1479 0.2420; 0.2170 0.1352 0.2413", "Zr": "0.3995 0.8246 0.7255; 0.8811 0.0600 0.7115; 0.8739 0.5428 0.6333; 0.3390 0.5091 0.6256; 0.8692 0.0304 0.5424; 0.3779 0.0342 0.5398; 0.3716 0.5343 0.4603; 0.8803 0.5304 0.4576; 0.4106 0.0091 0.3745; 0.8756 0.0427 0.3666; 0.8684 0.5597 0.2885; 0.3500 0.3243 0.2744", "Hf": "0.1301 0.4770 0.7153; 0.6308 0.4231 0.7142; 0.6138 0.9376 0.6361; 0.1267 0.9863 0.6357; 0.6276 0.4611 0.5408; 0.1166 0.4674 0.5376; 0.6329 0.9674 0.4624; 0.1219 0.9611 0.4592; 0.6228 0.4862 0.3643; 0.1357 0.4374 0.3639; 0.1188 0.9229 0.2858; 0.6194 0.9766 0.2847"}}, "notes_on_the_results": {"doubts": ["It isn't the lowest form, as in the face's smallest cell a film that we count as having left this phase lies 0.22 J/m² lower in r²SCAN+rVV10."]}, "run_times": ["a crystal's r²SCAN+rVV10 relaxation in VASP, with steps from PET-MAD, 5 runs (12 to 24 atoms): 246 to 776 s each on 16 vCPUs (AMD EPYC, Intel Xeon).", "a search of the faces with the learned potential PET-MAD, 4 runs (36 to 72 atoms): 137 to 295 s each on 16 vCPUs (AMD EPYC, Intel Xeon).", "a film's r²SCAN+rVV10 relaxation in VASP, with steps from PET-MAD, 7 runs (36 to 72 atoms): 501 to 1,173 s each on 16 vCPUs (AMD EPYC, Intel Xeon).", "relaxations with the learned potential PET-MAD, 8 runs (36 to 72 atoms): 42 to 100 s each on 8 vCPUs (AMD EPYC, Intel Xeon).", "a film's single points in VASP, in r²SCAN+rVV10, r²SCAN, PBEsol and the LDA, with Bader's charges by critic2 (72 atoms): 2,118 s on 16 vCPUs (AMD EPYC).", "a film's one-shot HSE06 single point in VASP, after one in r²SCAN+rVV10 (72 atoms): 1,274 s on 16 vCPUs (AMD EPYC).", "a film's HSE06 single point in VASP, after one in r²SCAN+rVV10 (72 atoms): 5,158 s on 32 vCPUs (AMD EPYC).", "a crystal's single points in VASP, in r²SCAN+rVV10, r²SCAN, PBEsol and the LDA, with Bader's charges by critic2, 3 runs (12 to 48 atoms): 322 to 505 s each on 16 vCPUs (AMD EPYC, Intel Xeon).", "a crystal's one-shot HSE06 single point in VASP, after one in r²SCAN+rVV10, 2 runs (24 to 48 atoms): 281 to 352 s each on 16 vCPUs (Intel Xeon).", "a crystal's HSE06 single point in VASP, after one in r²SCAN+rVV10, 3 runs (12 to 48 atoms): 929 to 4,930 s each on 32 vCPUs (AMD EPYC).", "a crystal's one-shot HSE06 single point in VASP, after one in r²SCAN+rVV10 (12 atoms): 210 s on 8 vCPUs (AMD EPYC)."]}